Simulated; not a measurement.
{"formula": "Cs2NaFeCl6", "space_group": "Fm-3m", "property": "relaxed structure and ground state", "method": {"name": "LAK", "program": "VASP 6.6.1", "in_general": "The crystal is relaxed with density functional theory in VASP, a plane-wave PAW code, using LAK, a meta-GGA functional, with spin. DFT starts from a learned potential's guess (PET-MAD or PET-OMat) where that lies near the starting structure, and from the starting structure too where the guess goes far. A few collinear magnetic orders are tried wherever a moment survives, and the relaxation keeps the starting symmetry unless such an order lowers it. All this is at 0 K, for perfectly ordered crystals, without zero-point energy, spin–orbit coupling, a Hubbard U or long-range dispersion forces. VASP gives the energies, forces and stresses, and our own optimiser moves the atoms and the cell, with the stress corrected for the finite cutoff."}, "caution": "Some of these results are doubtful; see the notes after them.", "structure": {"cell": {"a": 10.327}, "sites": [["Cs", "8c", 0.25, 0.25, 0.25], ["Na", "4a", 0, 0, 0], ["Fe", "4b", 0.5, 0.5, 0.5], ["Cl", "24e", 0.2661, 0, 0]], "relaxed_in": "LAK", "starting_structure": "a measured one from the Crystallography Open Database", "before_relaxation": {"space_group": "Fm-3m", "cell": {"a": 10.34}, "sites": [["Cs", "8c", 0.25, 0.25, 0.25], ["Na", "4a", 0, 0, 0], ["Fe", "4b", 0.5, 0.5, 0.5], ["Cl", "24e", 0.2696, 0, 0]]}}, "values": {"volume_Å3_per_atom": 27.53, "density_g_per_cm3": 3.36, "formation_energy_eV_per_atom": -1.973, "band_gap_eV": 1.91, "least_direct_gap_eV": 1.93, "magnetic_order": "ferromagnetic", "net_spin_moment_μB_per_formula_unit": 5.0, "largest_atomic_spin_moment_μB": 4.08}, "measured": ["Measured at 300 K: a = 10.340 Å (Wei et al., Journal of Materials Chemistry C, 2017; COD 7236989). The relaxed volume is 0.4% smaller. In the measured cell, the relaxed fractional coordinates put every atom within 0.04 Å of its measured place."], "notes_on_the_results": {"notes": ["Relaxed Cs₂NaFeCl₆: space group Fm-3m, 10 atoms in the primitive cell, 27.53 Å³ per atom, 3.36 g/cm³", "Neighbours: Cs has 12 Cl at 3.65 Å [CsCl₁₂ cuboctahedron]. Na has 6 Cl at 2.75 Å [NaCl₆ octahedron]. Fe has 6 Cl at 2.42 Å [FeCl₆ octahedron]. Cl has 1 Fe at 2.42 Å, 1 Na at 2.75 Å and 4 Cs at 3.65 Å.", "Formation energy: −1.973 eV per atom, from bcc Cs (space group Im-3m), bcc Na (space group Im-3m), ferromagnetic bcc Fe (space group Im-3m) and Cl₂ molecules.", "Magnetism: undecided, since the lowest states are too close to rank with confidence. One has opposed spins and no net moment, and the results here are for another, which is ferromagnetic, with a net moment of 5.00 μB per formula unit (μ₀M = 0.212 T). The moments within atomic spheres, whose radii are about 0.4 of each atom's shortest bond and so grow with it, are Fe 4.08, Cl 0.11 μB.", "No state is clearly lower than this one, of those found from four collinear starts. On the structure relaxed from parallel spins, rougher runs with fewer k-points give the states these energies in meV per Fe, by the share of Fe–Fe pairs that are opposed: 2/3 at 7.30 Å, −5.2; half at 7.30 Å, −4.3; parallel, 0; no moments, +2717. With the full k-points, and relaxed only where that promised a gain, the best other state lies 4.8 meV per Fe lower. That is within these runs' error, and here parallel spins are shown. In the list, the state at +2717 is a metal.", "Band gap (LAK): 1.91 eV, indirect, from Γ to X. Both edges belong to the minority spin. The least direct gap within one spin is 1.93 eV, at X."]}, "run_times": {"this_calculation": ["VASP, LAK single point, 7 runs: from 2.1 min (10 atoms, 16 k-points, light settings) to 10 min (20 atoms, 16 k-points, spin-polarised, light settings) on 4 vCPUs (AMD EPYC), summing to 43 min.", "VASP, LAK single point (20 atoms, 32 k-points, spin-polarised): 8.5 min on 16 vCPUs (Intel Xeon).", "The learned potential PET-OMat, finite-difference Hessian to precondition DFT's relaxation (10 atoms): 13 s on 4 vCPUs (AMD EPYC).", "VASP, LAK relaxation (10 atoms, 16 k-points, spin-polarised, 3 steps): 10 min on 16 vCPUs (AMD EPYC).", "VASP, LAK single point with band energies (10 atoms, 4×4×4 k-mesh, bands at 25 k-points, spin-polarised): 8.9 min on 16 vCPUs (AMD EPYC).", "Together these used 10 vCPU-hours."]}}